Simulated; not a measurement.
{"formula": "CoP2", "space_group": "Pnnm", "property": "relaxed structure and formation energy", "method": {"name": "r²SCAN", "program": "dft", "known_error": "On compounds other than oxides and halides in our tests, it missed measured formation enthalpies by 0.06 eV per atom and volumes by 1.6% on average. Its competing phases and elements may have used any of our builds. Put on one zero, their energies agreed within 0.13 meV per atom in nine of ten, but about one magnetic run in fifty ended in another state."}, "notes": ["A learned potential took the relaxation's first steps, and DFT finished it. No distortion of lower symmetry was looked for, except any that an order of spins or orbitals brings, so the crystal may be unstable against one.", "The hull is built from a list of measured and predicted phases of these elements, in the same method. Most of those were relaxed by a learned potential and then loosely by DFT, which in a few left the potential's cell as it was.", "In our tests the cohesive energies of 22 transition metals missed by 0.4 eV per atom on average, and a compound carries its elements' errors in proportion.", "The states at the Fermi level are averaged over about 0.1 eV.", "r²SCAN puts the magnetic metals Cr, Fe and Co too low in energy beside many of their compounds, so one that has been made can seem unstable, most of all where that element is among its competing phases. In our tests, the formation energies of CoSb, Co₂P, Zr₂Co, HfCo₂, FeGe, FeSi and Cr₃Si lay about 0.1 to 0.2 eV per atom above measured ones, but those of Pt's alloys with Cr or Fe (CrPt₃, FePt, FePt₃ and Fe₃Pt) lay about as far below."], "values": {"formation_energy_eV_per_atom": -0.483, "energy_above_hull_meV_per_atom": 36, "cohesive_energy_eV_per_atom": 4.32, "band_gap_eV": 0.0, "states_at_fermi_level_per_eV_per_atom": 0.28, "unenhanced_sommerfeld_coefficient_mJ_per_K2_per_mol_of_atoms": 0.67, "density_g_per_cm3": 5.16, "volume_Å3_per_atom": 12.96, "magnetic_order": "none", "dimensions_of_bonding": 3, "is_polar": false, "nearest_neighbours_Å": {"P–P": 2.22, "Co–P": 2.23}, "neighbours": {"Co": "6 P (2 at 2.23 and 4 at 2.24 Å) [CoP₆ octahedron, angles 83 to 97°]", "P": "1 P at 2.22 Å and 3 Co (1 at 2.23 and 2 at 2.24 Å)"}, "shortest_distances_of_other_pairs_Å": {"Co–Co": 2.95}, "lowest_mixture_of_other_formulas": [{"formula": "CoP3", "space_group": "Im-3", "share_of_atoms": 0.667, "formation_energy_eV_per_atom": -0.511, "structure_is_from": "the Materials Project"}, {"formula": "CoP", "space_group": "Pnma", "share_of_atoms": 0.333, "formation_energy_eV_per_atom": -0.505, "structure_is_from": "the Materials Project"}], "energy_above_that_mixture_meV_per_atom": 26}, "measured": ["Measured at an unlisted temperature, in space group P2_1/c: a = 5.551 Å, b = 5.549 Å, c = 5.614 Å and β = 114.71° (Jeitschko et al., Journal of Solid State Chemistry 52, 320, 1984; COD 1536136). The relaxed volume is 1.0% smaller. The relaxed crystal is more symmetric than the measured one: its cell's shape differs by strains of up to 1.7%, and its atoms are displaced by up to 0.19 Å. The measured crystal has twice as many atoms in its primitive cell.", "Measured on CoP2 (P21/c): band gap 0.34 eV (powder, temperature dependence of resistivity).", "Measured on CoP2 (monoclinic, P21/c): density 5.08 g/cm³ (300 K)."], "structure": {"cell": {"a": 4.755, "b": 5.536, "c": 2.955}, "sites": [["Co", "2a", 0, 0, 0], ["P", "4g", 0.1791, 0.3715, 0]], "relaxed_in": "r²SCAN", "before_relaxation": {"source": "a calculated one from the Alexandria database", "space_group": "Pnnm", "cell": {"a": 4.773, "b": 5.556, "c": 2.962}, "sites": [["Co", "2a", 0, 0, 0], ["P", "4g", 0.179, 0.3706, 0]]}}, "notes_on_the_results": {"notes": ["Through its 6 P, Co shares edges with 2 Co, and corners with 8 Co (Co–P–Co 124°).", "The formation energy is relative to ferromagnetic fcc Co (lower in r²SCAN than its usual form) and black P (measured enthalpies usually start from red P or else from white P, which lies higher).", "The crystal lies 36 meV per atom above another structure of this formula, a measured one (COD 1536136) in space group P2_1/c. That structure has a formation energy of −0.519 eV per atom and 12.9 Å³ per atom, and is listed with 12 atoms in its primitive cell. On its own mesh of k-points, that structure's gap is 0.7 eV in r²SCAN (a full calculation, which looks between those k-points, may find it up to 1 eV narrower, or closed).", "The relaxed crystal is itself among the listed phases, one built by analogy with a form of FeP₂.", "No lower state came from starting with parallel or opposed spins."]}, "run_times": {"relaxation_and_ground_state": ["The learned potential PET-OMat, first guess at the structure, which DFT may not use (6 atoms): 11 s on 4 vCPUs (AMD EPYC).", "r²SCAN single point, 8 runs: from 4 s (6 atoms, 420 k-points, light settings) to 10 s (12 atoms, 192 k-points, spin-polarised, light settings) on 4 vCPUs (AMD EPYC), summing to 51 s.", "r²SCAN single point, 3 runs (12 atoms, 192 k-points, spin-polarised, light settings): 5 to 7 s each on 16 vCPUs (AMD EPYC), summing to 18 s.", "r²SCAN relaxation (6 atoms, 480 k-points, 5 steps): 10 s on 4 vCPUs (AMD EPYC).", "r²SCAN relaxation (6 atoms, 1,120 k-points, 5 steps): 7 s on 16 vCPUs (AMD EPYC).", "r²SCAN single point with band energies (6 atoms, 540 k-points, bands at 430 k-points): 5 s on 16 vCPUs (AMD EPYC).", "Together these used 13 vCPU-minutes."]}}